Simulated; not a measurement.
{"film": "amorphous In–Ga oxide (In:Ga = 2:1)", "defect": "one or two trapped holes", "series": "Trapped holes in amorphous In–Ga oxide (In:Ga = 2:1), from site to site", "method": "Plane-wave PAW DFT in our DFT code, at the one k-point (¼, ¼, ¼) and at the film's own fixed lattice. r²SCAN found the structures, with the middle of a smooth cutoff at 330 eV in the searches and then at 540 eV. HSE06, DD-PBE0 and HISS are single points at those structures, at 510 eV. DD-PBE0 has 1/ε∞ = 0.259 of exact exchange, by the film's calculated ε∞, and HISS is a double range-separated hybrid. An even number of electrons was relaxed without spin, and then tested for a lower magnetic state in r²SCAN, but not in the hybrids. \"HSE06, relaxed\" is no single point, but has each structure converged again in HSE06. At each charge DFT relaxed starting structures about the site. Where a first round of those gave a form of the wanted sort, with an even number of electrons, a learned potential proposed more. The lowest form of that sort was taken, which needn't be the lowest in the cell. Where hops were searched, it then settled, step by step, into any lower minimum that it reaches with its charge kept, either over less than 0.2 eV or, if that minimum is no hop away, by a way no higher than its lowest hop. The film wasn't annealed about it. No atom comes or goes, and charge 0 is the perfect film. At +2 two O are bonded, as a peroxide. The first starts lay within about 3.5 Å of the chosen O, and were followed wherever they relaxed to. At +1 one hole is trapped, within 4.2 Å of the chosen O, and may lie on other atoms. A single hole counts as trapped if two atoms have at least 0.45 of its spin in r²SCAN, by Hirshfeld's moments. r²SCAN tends to spread a hole, and to distort the film too little about it. It may find none where a hybrid would, and the hybrids' single points may bind one too weakly. That, or a missed form, would make the correlation energy U too low. So a hole was also relaxed in HSE06 directly, with the metals pushed back from one O near the defect, and the spin set there. It began from r²SCAN's lowest minimum, or from the form with no hole, and r²SCAN's starts may include its result. In \"HSE06, relaxed\", levels and comparisons between sites take the lower of the two forms, unless that hole went over 4.2 Å away. Where it's over 0.1 eV the lower, those comparisons leave out the other methods' values that involve this charge, as a film's means always do. They leave out those values in every method where HSE06's hole didn't stay at the defect, and r²SCAN's lies over 0.2 eV above one that spread or went elsewhere. A formation energy has the Fermi level at the same method's conduction edge and has Kumagai and Oba's correction for a charge's images. A level (q/q′) is the Fermi level at which those charges' lowest forms tie. Unless they say otherwise, levels are counted from the same method's conduction edge in the perfect cell, with its atoms at rest, so a positive one is in the band. The valence edge is that cell's highest filled level, and a level under it means that the holes would rather be in the band. Two charges' forms may lie at different places, and what is calculated from both then includes the energy of that move. The edges are from a 2×2×2 mesh through Γ. Electrons that spread over more than a quarter of the atoms are the band's, and give no value. Atoms' charges and spins, lengths and harmonic wavenumbers are r²SCAN's, the last with all but the defect's own atoms held. A free energy adds the ideal gases, those atoms' modes and an O₂'s spin states, less the chosen O's three modes for each O of the film that those atoms include or replace, and no other change in the film's vibrations or edges. To see whether the glass itself had relaxed, each of r²SCAN's forms was undone and relaxed, which can miss a gain. A form one hop away wasn't, and may include one. It's the end of a hop that was recorded, and others may end lower. In, Ga and Zn count as bonded to O, F or N within 2.65, 2.35 and 2.5 Å, and to Cl within 0.35 more. Two anions are bonded within 2.1 Å, or 2.3 with Cl. A metal's count of O leaves out an added O₂. Its bond to O is broken or made if it passes that length by 0.15 Å on both sides. Coordinates are in Å from the middle of the defect's anions, or from the O that has most of a lone hole, as are a form's distances to the chosen site and to other forms. The film's change leaves out any atom that is added or taken out, with its bonds.", "film's_making": "The film is modelled by 8 cubic, periodic and stoichiometric cells of 180 atoms, with no surface and no hydrogen of their own. A learned potential cooled each from a melt, at 10 K/ps from 1,900 to 700 K, at no pressure. r²SCAN relaxed the cells to zero pressure, though a cube keeps a shear stress of about 1 GPa, and aged them: it put a vacancy (neutral, and +2) or a proton at each O, or a hydride beside each metal atom, relaxed, undid that and relaxed again, and kept any form that was over 0.04 eV lower with no O–O or metal–metal bond. A wider search can still find lower ones. A sputtered or ALD film isn't made so, and its structure may differ.", "known_errors": "At 30 sites of ten such defects in three compositions, r²SCAN's search was repeated with up to twice the starts and other random shakes. Of their 55 forms, 51 kept their energy within 0.05 eV. The other four differed by 0.3 to 0.5 eV (20 to 35% of r²SCAN's mean gap), two each way, so a search can miss a lower form. In cells four times as large, relaxed again in r²SCAN at the lower cutoff and with no new search, 55 formation energies moved by 0.13 eV, and 39 levels by 0.12 (root mean squares; both about 9% of that gap). Those of charged added O, of two holes and of two trapped electrons moved by up to 0.5. One lone hole spread further there. At the same structures, 16 r²SCAN levels differed in VASP by 0.04 eV, and 47 formation energies by 0.08 (root mean squares; 3 and 6% of that gap). From each method's conduction edge, 27 two-electron levels of added O, and of N, F or Cl in an O's place, lay on average 0.60 eV higher in r²SCAN than in the RPA with G₀W₀'s edge, and 0.42 higher in HSE06 (20 and 14% of G₀W₀'s gap). DD-PBE0's and HISS's differed from the RPA's by 2 and 4% of it (root mean squares).", "lab_check": "No energy or level of this defect in an amorphous film was compared with a measurement, so those and their trends with composition are unchecked. We found no sound measured energy of a peroxide of In, Ga or Zn. In crystals, the enthalpies of making Li₂O₂, SrO₂ and BaO₂ from their metals' oxides and O₂ were compared with measured ones, at 298 K and with r²SCAN's harmonic modes. HSE06's were too high by 0.29 eV for each added O (a root mean square; 49% of their size), which misses our bar of 0.2 eV, DD-PBE0's by 49%, HISS's by 41% and r²SCAN's by 27%. HSE06's changes between metals were off by 17% of the measured changes, within our bar of 50%. In crystalline β-Ga₂O₃ a spin resonance is put down to a hole that traps itself on one O, though that is disputed. r²SCAN's search found none there, which is a miss. HSE06's direct relaxation was added after that, and so doesn't count, but traps one, with its level 0.14 eV (3% of the gap) over the valence edge. HSE06's gap of amorphous InGaZnO₄ is 21% under measured ones, and DD-PBE0's and HISS's are 8 to 9% over.", "cell": {"atoms": "In48 Ga24 O108", "side_Å": 13.19, "film's_density_g/cm³": 6.44}, "site": "cell 3, site 151, an O that was chosen for having the largest share of its cell's highest filled level in r²SCAN", "that_O_in_the_perfect_film": {"its_metals_(and_how_many_O_each_has)": "In at 2.06 Å (6 O), In at 2.10 Å (6 O), In at 2.28 Å (6 O)", "Bader_charge_e": -1.27, "electron's_potential_energy_over_the_mean_at_O_eV": 0.71, "atoms_within_3.5_Å_of_it_xyz": "O 0.00 0.00 0.00; In -1.67 1.17 0.29; In -0.42 -0.87 -1.86; In 1.47 0.41 1.69; O 2.03 1.90 0.29; O -2.32 -1.06 1.27; O 0.10 -0.82 2.83; O 1.66 -0.29 -2.45; O -2.19 1.05 -1.94; O -0.89 2.99 -0.49; O 2.78 -1.27 0.88; Ga -0.98 -2.19 2.18; O 0.72 -2.66 -1.83; O -1.69 1.49 2.47; In 2.36 1.56 -1.78; O 0.01 -3.25 1.00; O -2.26 -1.91 -1.70; In 1.78 -2.96 -0.07"}, "cell's_gap_eV": {"r²SCAN": 1.37, "HSE06": 2.39, "DD-PBE0": 3.17, "HISS": 3.37, "HSE06, relaxed": 2.44}, "calculated_static_permittivity_in_the_correction": 14.8, "charges": [{"charge": "+2", "starting_structures": "60, of which 2 shared their charge with a band, or had no bond to hold it", "it_is": "a peroxide ion", "bonds": ["O–O at 1.471 Å"], "its_anions": [{"atom": "O", "its_metals_(and_how_many_O_each_has)": "In at 2.16 Å (6 O), Ga at 2.24 Å (5 O), In at 2.33 Å (6 O)", "Bader_charge_e": -0.72}, {"atom": "O", "its_metals_(and_how_many_O_each_has)": "In at 2.14 Å (6 O), In at 2.25 Å (7 O)", "Bader_charge_e": -0.68}], "from_the_chosen_site_Å": 0.47, "film's_change": {"furthest_move": "O by 2.72 Å", "move_over_0.5_Å": "3 O", "bonds_broken": "5 In–O and 1 Ga–O", "bonds_made": "5 In–O"}, "atoms_within_3.5_Å_xyz": "O -0.12 -0.72 -0.08; O 0.12 0.72 0.08; In -0.70 -0.53 -2.15; In -1.80 1.66 0.22; In 1.65 1.02 1.70; Ga -1.05 -1.58 1.77; O 0.09 -0.41 2.64; O -2.47 -0.47 1.03; In 1.57 -2.31 -0.22; O 1.39 0.13 -2.56; O 2.74 -0.75 0.77; O 2.00 2.42 0.11; O 0.03 -2.99 1.07; O -2.19 1.32 -1.93; O 0.48 -2.36 -2.12", "its_own_atoms'_wavenumbers_cm⁻¹": [901, 469, 440, 374, 299, 270], "formation_energy_eV": {"r²SCAN": 2.38, "HSE06": 2.65, "DD-PBE0": 3.33, "HISS": 3.56, "HSE06, relaxed": 2.66}, "of_which_the_images'_correction_in_r²SCAN_eV": 0.33}, {"charge": "+1", "starting_structures": "11", "atoms_with_at_least_0.1_of_the_hole's_spin": [{"atom": "O", "its_metals_(and_how_many_O_each_has)": "In at 2.15 Å (6 O), In at 2.22 Å (6 O), In at 2.59 Å (7 O)", "Bader_charge_e": -0.81, "spin": 0.76}, {"atom": "O", "its_metals_(and_how_many_O_each_has)": "Ga at 2.01 Å (5 O), In at 2.11 Å (5 O), In at 2.26 Å (6 O), In at 2.52 Å (6 O)", "Bader_charge_e": -1.24, "spin": 0.11, "from_the_first_Å": 2.63}], "from_the_chosen_site_Å": 0.09, "film's_change": {"furthest_move": "In by 0.29 Å", "bonds_broken": "1 In–O", "bonds_made": "1 In–O"}, "atoms_within_3.5_Å_xyz": "O 0.00 0.00 0.00; In -1.63 1.36 0.28; In -0.50 -0.81 -2.01; In 1.73 0.55 1.84; O -2.16 -0.94 1.18; O 1.97 1.91 0.22; O 0.22 -0.71 2.78; O 1.58 -0.18 -2.46; O -2.09 1.11 -1.87; Ga -0.87 -2.12 2.18; O 2.85 -1.18 0.92; O -0.78 3.08 -0.55; O 0.73 -2.56 -1.84; O 0.06 -3.18 0.97; O -1.62 1.59 2.43; In 1.82 -2.85 -0.09; O -2.27 -1.85 -1.72; In 2.43 1.65 -1.88", "formation_energy_eV": {"r²SCAN": 1.28, "HSE06": 1.56, "DD-PBE0": 1.9, "HISS": 2.0, "HSE06, relaxed": 1.57}, "of_which_the_images'_correction_in_r²SCAN_eV": 0.1, "the_hole_as_it_relaxed_in_HSE06_directly,_with_that_method's_lengths_and_spins": {"atoms_with_at_least_0.1_of_the_hole's_spin": [{"atom": "O", "its_metals_(and_how_many_O_each_has)": "In at 2.15 Å (6 O), In at 2.20 Å (6 O)", "spin": 0.85}], "from_the_chosen_site_Å": 0.15, "from_the_other_charges'_forms_Å": {"+2": 0.4}, "film's_change": {"furthest_move": "In by 0.37 Å", "bonds_broken": "1 In–O", "bonds_made": "1 In–O"}, "formation_energy_eV": {"HSE06, relaxed": 1.57}}}], "between_the_charges'_forms_in_r²SCAN_Å": {"+2 and +1": 0.4}, "levels_from_the_conduction_edge_eV": {"(+2/0)": {"r²SCAN": -1.19, "HSE06": -1.32, "DD-PBE0": -1.66, "HISS": -1.78, "HSE06, relaxed": -1.33}, "(+2/+1)": {"r²SCAN": -1.1, "HSE06": -1.08, "DD-PBE0": -1.43, "HISS": -1.57, "HSE06, relaxed": -1.09}, "(+1/0)": {"r²SCAN": -1.28, "HSE06": -1.56, "DD-PBE0": -1.9, "HISS": -2.0, "HSE06, relaxed": -1.57}}, "those_levels_over_the_valence_edge_eV": {"(+2/0)": {"r²SCAN": 0.18, "HSE06": 1.07, "DD-PBE0": 1.51, "HISS": 1.58, "HSE06, relaxed": 1.11}, "(+2/+1)": {"r²SCAN": 0.27, "HSE06": 1.31, "DD-PBE0": 1.74, "HISS": 1.8, "HSE06, relaxed": 1.35}, "(+1/0)": {"r²SCAN": 0.1, "HSE06": 0.83, "DD-PBE0": 1.27, "HISS": 1.37, "HSE06, relaxed": 0.88}}, "correlation_energy_U,_the_second_electron's_level_less_the_first's_eV": {"r²SCAN": -0.18, "HSE06": -0.48, "DD-PBE0": -0.47, "HISS": -0.43, "HSE06, relaxed": -0.47}, "note_on_the_runs": "A run of rough relaxations has up to four, with the time of all and the steps of the longest.", "run_times": ["rough r²SCAN relaxations of a search, in our DFT code, 35 runs (180 atoms): 128 to 3,638 s each on 4 vCPUs (AMD EPYC, Intel Xeon).", "relaxations with a learned potential, and not DFT (180 atoms): 7 s on one shared H100.", "r²SCAN relaxation and single point, in our DFT code, 3 runs (180 atoms): 201 to 417 s each on 8 vCPUs (AMD EPYC).", "single points in HSE06, DD-PBE0, HISS, with the search for lower states, in our DFT code, 2 runs (180 atoms): 49 to 105 s each on one H100.", "HSE06 relaxation and single point, in our DFT code, 3 runs (180 atoms): 28 to 62 s each on one H100.", "r²SCAN force constants by finite differences, in our DFT code, 2 runs (180 atoms): 553 to 691 s each on 8 vCPUs (AMD EPYC, Intel Xeon).", "rough r²SCAN relaxations of a search, in our DFT code (180 atoms): 47 s on 8 vCPUs (AMD EPYC).", "single points in HSE06, DD-PBE0, HISS, with the search for lower states, in our DFT code (180 atoms): 2,782 s on 16 vCPUs (Intel Xeon).", "HSE06 relaxation and single point, in our DFT code (180 atoms): 962 s on 16 vCPUs (Intel Xeon).", "single points in r²SCAN, HSE06, DD-PBE0, HISS, with the search for lower states, in our DFT code (180 atoms): 8,134 s on 32 vCPUs (Intel Xeon).", "single points in HSE06, with the search for lower states, in our DFT code (180 atoms): 44 s on one H100."]}